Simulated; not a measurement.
{"formula": "FrMnAlF6", "space_group": "Imma", "property": "effective masses", "method": {"name": "r²SCAN+U without spin–orbit coupling or phonons, as the bare bands' conductivity masses, averaged over each edge's carriers at 300 K", "program": "The DFT code and BoltzTraP2 26.3.1"}, "notes": ["A carrier's mass is the harmonic mean over directions.", "The distance to the next band is the least at one k-point, among the states within 0.1 eV of the edge.", "The moments are held in their order, which a real crystal may have lost at 300 K. Another order, even of nearly the same energy, can halve or double a heavy mass.", "Values are capped at 50 mₑ. A heavier mass is only rough, and the interpolation's noise can make it far too light.", "These masses can depend strongly on the U, and with the same U two codes differed by a quarter in one of our tests. Real carriers in such a crystal may hop as small polarons, which are left out.", "Coordinates of k are in the reciprocal axes of the conventional cell.", "The remaining notes are on the crystal's structure and ground state.", "Nearly all the compounds of Fr from which the hull is built are copies of like elements' compounds, so a missing competing phase is likelier than usual.", "In our tests on five chlorides and bromides, the gap in r²SCAN with a U was up to 1.5 eV too narrow. We have tested no fluoride, whose gap may be several eV too narrow.", "r²SCAN+U can choose the wrong magnetic order, or give one to a crystal that really has none."], "caution": "Some of these results are doubtful; see the notes after them.", "values": {"electron_mass_mₑ": 0.46, "electron_masses_by_direction_mₑ": {"along a": 0.45, "along c": 0.46, "along b": 0.46}, "electron_density_of_states_mass_mₑ": 0.45, "effective_density_of_conduction_states_at_300_K_per_cm3": 7.6e+18, "conduction_bottom_at": "Γ", "distance_to_the_next_conduction_band_of_its_spin_eV": 1.23, "hole_mass_mₑ": 47, "hole_masses_by_direction_mₑ": {"along b": 18, "along c": "over 50", "along a": "over 50"}, "hole_density_of_states_mass_mₑ": 23, "effective_density_of_valence_states_at_300_K_per_cm3": 2.8e+21, "valence_top_at": "zone-boundary point k = (0, 0.5, 0.5)", "distance_to_the_next_valence_band_of_its_spin_eV": 0.38}, "structure": {"cell": {"a": 7.165, "b": 7.511, "c": 10.328}, "sites": [["Fr", "4e", 0, 0.25, 0.6152], ["Mn", "4a", 0, 0, 0], ["Al", "4c", 0.25, 0.25, 0.25], ["F", "4e", 0, 0.25, 0.2865], ["F", "4e", 0, 0.25, 0.9139], ["F", "16j", 0.2175, 0.0806, 0.1293]], "relaxed_in": "r²SCAN+U (U = 1.7 eV on Mn)", "starting_structure": "a guess, made by putting other elements into another crystal's structure, with its cell estimated from like compounds, by learned potentials and a fit to DFT's volumes"}, "ground_state": {"method": "r²SCAN+U", "program": "dft", "energy_above_hull_meV_per_atom": 0, "magnetic_order": "antiferromagnetic"}, "notes_on_the_results": {"notes": ["Holes, whose edge lies at the zone-boundary point k = (0, 0.5, 0.5): 17.5 mₑ along b, 250 along c and 390 along a, with a harmonic mean of 47.0. Their density-of-states mass, with all bands and valleys, is 23.0 mₑ. At the edge's own wavevector, the next band of its spin lies 0.42 eV lower. Among the states within 0.1 eV of the edge, that vertical distance falls to about 0.38 eV."], "on_the_method": {"known_error": "We have no test on magnets or on bands as narrow as its holes', whose masses depend strongly on the functional and the U, and whose real carriers often hop as small polarons."}}, "run_times": {"this_property": ["r²SCAN+U single point with band energies, 7 runs (18 atoms, 144 k-points, spin-polarised): from 27 s (bands at 57 k-points) to 2.7 min (bands at 320 k-points) on 16 vCPUs, summing to 9.2 min.", "BoltzTraP2, band interpolation and Boltzmann transport (18 atoms, 6 bands, 326 irreducible k-points): 13 s on 4 vCPUs (Intel Xeon).", "Together these used 2.5 vCPU-hours."]}}